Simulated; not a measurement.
{"formula": "Pd2Bi", "space_group": "Cmc2_1", "property": "Bader charges", "method": {"name": "r²SCAN, with Bader's analysis of the density", "program": "our DFT code", "known_error": "In our tests on over 100 crystals, our DFT code's and VASP's mean charges of an element differed by 0.01 e in the median, and by about 0.3 e at most, in perchlorates, where our DFT code's match a calculation with all the electrons."}, "notes": ["Sites are numbered by element in the order of the structure's list, and are given only where an element's atoms differ by 0.05 e or more.", "A Bader charge is not an oxidation state: in a salt it's usually smaller, and in an alloy it also counts how the atoms share the space.", "Our own script averages the atoms' charges, and gives any maximum of the density on a bond between two like atoms of a non-metal or metalloid to those atoms.", "Electrons between the atoms, as in an electride, count as an atom's unless the density has a maximum there.", "The values leave out spin–orbit coupling."], "caution": "The crystal's structure or ground state is in some doubt; see the notes after the results.", "values": {"mean_charges_e": {"Pd": -0.26, "Bi": 0.51}, "charges_of_unlike_sites_e": {"Pd1": -0.23, "Pd2": -0.27, "Pd3": -0.29, "Pd4": -0.24}, "mean_basin_volumes_Å3": {"Pd": 18.3, "Bi": 20.6}}, "structure": {"cell": {"a": 3.513, "b": 18.215, "c": 7.138}, "sites": [["Pd", "4a", 0, 0.0436, 0], ["Pd", "4a", 0, 0.1746, 0.4037], ["Pd", "4a", 0, 0.3318, 0.5604], ["Pd", "4a", 0, 0.4122, 0.1881], ["Bi", "4a", 0, 0.2065, 0.7829], ["Bi", "4a", 0, 0.4446, 0.8161]], "relaxed_in": "r²SCAN", "starting_structure": "a calculated one from the Alexandria database"}, "ground_state": {"method": "r²SCAN", "program": "our DFT code", "energy_above_hull_meV_per_atom": 44, "magnetic_order": "none"}, "notes_on_the_results": {"notes": ["The remaining notes are on the crystal's structure and ground state.", "Another structure of this formula, one from Alexandria in space group I4/mmm, lies 13 meV per atom below the crystal."]}, "run_times": {"this_property": ["Our DFT code, r²SCAN single point with Bader charges (12 atoms, 400 k-points): 33 s on 16 vCPUs (Intel Xeon)."]}}